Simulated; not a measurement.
{"formula": "K2AgLaBr6", "space_group": "P2_1/c", "property": "band gap", "method": {"name": "HSE06, without phonons or spin–orbit coupling, but for the values that name the coupling", "program": "dft"}, "notes": ["Coordinates of k are in the reciprocal axes of the conventional cell."], "structure": {"cell": {"a": 7.427, "b": 8.096, "c": 12.951, "beta": 122.87}, "sites": [["K", "4e", 0.2065, 0.0936, 0.7448], ["Ag", "2a", 0, 0, 0], ["La", "2d", 0.5, 0, 0.5], ["Br", "4e", 0.1196, 0.1905, 0.4421], ["Br", "4e", 0.2606, 0.6888, 0.442], ["Br", "4e", 0.3653, 0.032, 0.2426]], "relaxed_in": "r²SCAN+rVV10", "starting_structure": "a calculated one from the Alexandria database"}, "values": {"band_gap_eV": 4.49, "gap_type": "indirect", "valence_top_at": "zone-boundary point k = (0, 0.5, 0.5)", "conduction_bottom_at": "zone-boundary point k = (0.5, 0.5, −0.5)", "least_direct_gap_eV": 4.65, "least_direct_gap_at": "Γ", "band_gap_with_spin_orbit_eV": 4.39}, "ground_state": {"method": "r²SCAN+rVV10", "program": "dft", "energy_above_hull_meV_per_atom": 52, "band_gap_eV": 3.67, "magnetic_order": "none"}, "notes_on_the_results": {"notes": ["The gap with spin–orbit coupling is HSE06's, less the 0.10 eV that the coupling takes from the gap in r²SCAN on this structure."], "on_the_method": {"known_error": "In our tests on ten ionic halides to which it gave 4 to 6 eV, HSE06 was 1.1 to 2.6 eV narrower than the measured band gap."}}, "run_times": {"this_property": ["HSE06 single point with band energies (20 atoms, 8 k-points, bands at 7 k-points): 1.8 min on 16 vCPUs (Intel Xeon).", "r²SCAN single point (20 atoms, 18 k-points): 35 s on 4 vCPUs (Intel Xeon).", "r²SCAN single point (20 atoms, 60 k-points): 20 s on 16 vCPUs (Intel Xeon).", "r²SCAN single point with band energies, 3 runs (20 atoms, 18 k-points): from 14 s (bands at 16 k-points) to 37 s (bands at 59 k-points) on 16 vCPUs (Intel Xeon), summing to 84 s.", "r²SCAN single point with band energies (20 atoms, 18 k-points, bands at 7 k-points): 42 s on 4 vCPUs (Intel Xeon).", "r²SCAN+SOC single point with band energies (20 atoms, 18 k-points, with a search for the band edges over many further k-points): 32 s on 16 vCPUs (Intel Xeon).", "Together these used 69 vCPU-minutes.", "Of these, the runs added for a study of the band edges with spin–orbit coupling (methods run: r²SCAN, r²SCAN+SOC) used 41 vCPU-minutes.", "A calculation may also rest on runs that weren't added for it."]}}